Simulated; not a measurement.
{"series": "Ti(cyclo[CCHCHCHCH])(Cp)* (Cp is cyclopentadienyl, C5H5), on the clean faces of conductors", "what_changes": "the face", "about": "These values are gathered from the members' own records, and the series may have further members that aren't given here. A pair of members is compared in the methods that have both. The methods disagree on it if two put it in opposite orders, each by more than any stated margin, and it's otherwise too close to tell if one is within that margin. Signs are counted likewise. A percentage is null where the mean size is within the margin. Agreement between methods doesn't show that they're right.", "quantities": [{"quantity": "the energy of Ti(solid) + 10 CH4(g) → Ti(cyclo[CCHCHCHCH])(Cp)* + 15.5 H2(g), in eV", "methods_and_checks": ["Plane-wave PAW DFT. rev-vdW-DF2 made the structures and vibrations, from starts that learned potentials proposed, and r²SCAN+rVV10, optB88-vdW and RPBE are single points on those structures. optB88-vdW is close kin to rev-vdW-DF2, so their agreement shows little, and RPBE has no dispersion, so it binds large fragments too weakly. A star marks what is adsorbed. Each fragment is alone in its cell on a clean face, where a film that grows is crowded and rough. Energies are electronic, with no zero-point energy unless they say so. Against 9 binding energies of H, O and small molecules on Ru, Rh and Ir, derived from measurements, the mean absolute error was 0.33 eV (29% of the mean size) in rev-vdW-DF2, 0.49 (43%) in r²SCAN+rVV10, 0.33 (29%) in optB88-vdW and 0.29 (25%) in RPBE. In rev-vdW-DF2, all of them were too strong. RPBE's error is mostly that of NH₃ and two alkanes, which it binds too weakly or not at all. In rev-vdW-DF2, 7 differences between them of over 0.2 eV (0.61 on average) were 25% off, and 100% had the right sign. So rev-vdW-DF2 missed our pass mark (0.2 eV and 25%, with differences under 50% off and 85% right in sign). Trends between faces are barely tested. No measured case had a halogen, a precursor or a large ligand, or was on Mo or a compound. In all 26 whole reactions that were checked against tabulated enthalpies (of metal halides, carbonyls and RuO₄), all four methods put the way from the gaseous precursor to the film too far uphill, by a mean 1.6 to 1.9 eV a molecule (47% to 57% of the mean size). Their spread doesn't show this error, and how it's shared among the steps is unknown."], "members": [{"member": "Al₃Ti(110)", "rev-vdW-DF2": 9.44, "r²SCAN+rVV10": 10.65, "optB88-vdW": 9.32, "RPBE": 11.95}, {"member": "C49-TiSi₂(021)", "rev-vdW-DF2": 8.07, "r²SCAN+rVV10": 9.27, "optB88-vdW": 8.01, "RPBE": 10.96}, {"member": "C54-TiSi₂(111)", "rev-vdW-DF2": 8.81, "r²SCAN+rVV10": 10.13, "optB88-vdW": 8.75, "RPBE": 11.69}, {"member": "C54-TiSi₂(131)", "note": "It has a ring that lies on the slab, and holds its Ti by only one carbon, so it's well on the way to splitting.", "rev-vdW-DF2": 7.67, "r²SCAN+rVV10": 8.95, "optB88-vdW": 7.6, "RPBE": 10.74}, {"member": "TiN(100)", "rev-vdW-DF2": 9.74, "r²SCAN+rVV10": 10.69, "optB88-vdW": 9.47, "RPBE": 12.59}, {"member": "TiSi(210)", "note": "It has a ring that lies on the slab, and holds its Ti by only one carbon, so it's well on the way to splitting.", "rev-vdW-DF2": 8.88, "r²SCAN+rVV10": 10.2, "optB88-vdW": 8.9, "RPBE": 12.02}, {"member": "Ti₅Si₃(0001)", "note": "It has no spin in r²SCAN+rVV10, which would make the slab a stronger magnet. Its energy includes rev-vdW-DF2's change with spin less the clean slab's, of -0.04 eV. It had the program's warning on its electronic state: changed order, unconfirmed state. It has a ring that lies on the slab, and holds its Ti by only one carbon, so it's well on the way to splitting.", "rev-vdW-DF2": 7.32, "r²SCAN+rVV10": 8.65, "optB88-vdW": 7.41, "RPBE": 10.52}], "agreement": {"margin": 0.05, "all methods but RPBE": {"on_each_member's_sign": {"agree": 7, "disagree": 0}, "on_each_pair's_order": {"agree": 20, "disagree": 0, "too_close_to_tell": 1}}, "all methods": {"on_each_member's_sign": {"agree": 7, "disagree": 0}, "on_each_pair's_order": {"agree": 19, "disagree": 1, "too_close_to_tell": 1}}, "r²SCAN+rVV10 against rev-vdW-DF2": {"on_each_member's_sign": {"agree": 7, "disagree": 0}, "on_each_pair's_order": {"agree": 20, "disagree": 0, "too_close_to_tell": 1}, "mean_difference": 1.23, "mean_absolute_difference_as_percent_of_the_mean_size": 14.4, "mean_absolute_difference_in_changes_between_members_as_percent_of_their_mean_size": 12.8}, "optB88-vdW against rev-vdW-DF2": {"on_each_member's_sign": {"agree": 7, "disagree": 0}, "on_each_pair's_order": {"agree": 21, "disagree": 0}, "mean_difference": -0.0671, "mean_absolute_difference_as_percent_of_the_mean_size": 1.2, "mean_absolute_difference_in_changes_between_members_as_percent_of_their_mean_size": 11.8}, "RPBE against rev-vdW-DF2": {"on_each_member's_sign": {"agree": 7, "disagree": 0}, "on_each_pair's_order": {"agree": 20, "disagree": 1}, "mean_difference": 2.93, "mean_absolute_difference_as_percent_of_the_mean_size": 34.3, "mean_absolute_difference_in_changes_between_members_as_percent_of_their_mean_size": 24.5}}}]}